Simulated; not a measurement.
{"formula": "Ta2OsB2", "space_group": "P4/mnc", "property": "Bader charges", "method": {"name": "r²SCAN, with Bader's analysis of the density", "program": "our DFT code", "known_error": "In our tests on over 100 crystals, our DFT code's and VASP's mean charges of an element differed by 0.01 e in the median, and by about 0.3 e at most, in perchlorates, where our DFT code's match a calculation with all the electrons."}, "notes": ["A Bader charge is not an oxidation state: in a salt it's usually smaller, and in an alloy it also counts how the atoms share the space.", "Our own script averages the atoms' charges, and gives any maximum of the density on a bond between two like atoms of a non-metal or metalloid to those atoms.", "Electrons between the atoms, as in an electride, count as an atom's unless the density has a maximum there.", "The values leave out spin–orbit coupling."], "values": {"mean_charges_e": {"Ta": 1.51, "Os": -0.95, "B": -1.03}, "mean_basin_volumes_Å3": {"Ta": 11.7, "Os": 17.1, "B": 9.4}}, "structure": {"cell": {"a": 5.878, "c": 6.865}, "sites": [["Ta", "8h", 0.1642, 0.3142, 0], ["Os", "4e", 0, 0, 0.2784], ["B", "8g", 0.1146, 0.6146, 0.25]], "relaxed_in": "r²SCAN", "starting_structure": "a calculated one from the Materials Project"}, "ground_state": {"method": "r²SCAN", "program": "our DFT code", "energy_above_hull_meV_per_atom": 11, "magnetic_order": "none"}, "run_times": {"this_property": ["Our DFT code, r²SCAN single point with Bader charges (20 atoms, 360 k-points): 21 s on 16 vCPUs (AMD EPYC)."]}}